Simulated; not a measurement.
{"formula": "ThAu2Ge2", "space_group": "I4/mmm", "property": "Bader charges", "method": {"name": "r²SCAN, with Bader's analysis of the density", "program": "our DFT code", "known_error": "In our tests on over 100 crystals, our DFT code's and VASP's mean charges of an element differed by 0.01 e in the median, and by about 0.3 e at most, in perchlorates, where our DFT code's match a calculation with all the electrons."}, "notes": ["A Bader charge is not an oxidation state: in a salt it's usually smaller, and in an alloy it also counts how the atoms share the space.", "Our own script averages the atoms' charges, and gives any maximum of the density on a bond between two like atoms of a non-metal or metalloid to those atoms.", "Electrons between the atoms, as in an electride, count as an atom's unless the density has a maximum there.", "The values leave out spin–orbit coupling."], "structure": {"cell": {"a": 4.454, "c": 10.298}, "sites": [["Th", "2a", 0, 0, 0], ["Au", "4d", 0, 0.5, 0.25], ["Ge", "4e", 0, 0, 0.3831]], "relaxed_in": "r²SCAN", "starting_structure": "a calculated one from the Materials Project"}, "values": {"mean_charges_e": {"Th": 1.9, "Au": -0.8, "Ge": -0.15}, "mean_basin_volumes_Å3": {"Th": 23.4, "Au": 21.9, "Ge": 17.5}}, "ground_state": {"method": "r²SCAN", "program": "our DFT code", "energy_above_hull_meV_per_atom": 72, "magnetic_order": "none"}, "run_times": {"this_property": ["Our DFT code, r²SCAN single point with Bader charges (5 atoms, 864 k-points): 15 s on 4 vCPUs (AMD EPYC)."]}}